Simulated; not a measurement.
{"formula": "Li4Mn3Fe(BO3)4", "space_group": "P1", "property": "magnetic ground state among collinear orders", "method": {"name": "r²SCAN+U (U = 1.7 eV on Mn and 2.5 eV on Fe)", "program": "dft", "known_error": "On oxides and halides with a U in our tests, it told rightly whether a magnet has a net moment or is an antiferromagnet in 158 of 184, missed measured ordered moments by 0.3 μB on average, and gave an order to 10 of 11 that really have none. Its competing phases and elements may have used any of our builds. Put on one zero, their energies agreed within 0.13 meV per atom in nine of ten, but about one magnetic run in fifty ended in another state."}, "notes": ["The moments are spins alone, and a site's is that within a sphere whose radius is about 0.4 of its atom's shortest bond.", "A label such as Mn1 counts that element's sites, in the structure's order.", "In our tests on oxides, the gap in r²SCAN with a U missed measured ones by 0.5 eV on average, and was about as often too wide as too narrow."], "caution": "Some of these results are doubtful; see the notes after them.", "values": {"magnetic_order": "antiferromagnetic", "kind_of_order_is_decided_in_this_method": true, "net_moment_μB_per_formula_unit": 0.0, "site_moments_μB": {"Mn1": [4.12, -4.12], "Mn2": [4.13, -4.13], "Mn3": [4.12, -4.12], "Fe": [3.36, -3.36], "O1": [0.03, -0.03], "O2": [0.04, -0.04], "O5": [0.05, -0.05], "O7": [0.04, -0.04], "O11": [0.04, -0.04]}, "list_of_orders": [{"order": "the ground state's order (spins opposed in none of the Fe–Mn1 pairs at 3.10 Å, all of the Mn2–Mn3 pairs at 3.16 Å, all of the Mn1–Mn2 pairs at 3.18 Å, all of the Fe–Mn3 pairs at 4.18 Å and none of the Mn1–Mn2 pairs at 4.21 Å)", "energy_meV_per_magnetic_atom": -6.9}, {"order": "spins opposed in none of the Fe–Mn1 pairs at 3.10 Å, all of the Mn2–Mn3 pairs at 3.16 Å, all of the Mn1–Mn2 pairs at 3.18 Å, all of the Fe–Mn3 pairs at 4.18 Å and all of the Mn1–Mn2 pairs at 4.21 Å", "energy_meV_per_magnetic_atom": -6.7}, {"order": "spins opposed in none of the Fe–Mn1 pairs at 3.10 Å, all of the Mn2–Mn3 pairs at 3.16 Å, all of the Mn1–Mn2 pairs at 3.18 Å, none of the Fe–Mn3 pairs at 4.18 Å and none of the Mn1–Mn2 pairs at 4.21 Å", "energy_meV_per_magnetic_atom": -6.6}, {"order": "spins opposed in all of the Fe–Mn1 pairs at 3.10 Å, all of the Mn2–Mn3 pairs at 3.16 Å, all of the Mn1–Mn2 pairs at 3.18 Å, all of the Fe–Mn3 pairs at 4.18 Å and all of the Mn1–Mn2 pairs at 4.21 Å", "energy_meV_per_magnetic_atom": -4.4}, {"order": "parallel spins", "energy_meV_per_magnetic_atom": 0}, {"order": "Fe opposed to Mn (spins opposed in all of the Fe–Mn1 pairs at 3.10 Å, none of the Mn2–Mn3 pairs at 3.16 Å, none of the Mn1–Mn2 pairs at 3.18 Å, all of the Fe–Mn3 pairs at 4.18 Å and none of the Mn1–Mn2 pairs at 4.21 Å)", "energy_meV_per_magnetic_atom": 2.8}]}, "structure": {"cell": {"a": 5.164, "b": 5.181, "c": 10.282, "alpha": 90.78, "beta": 90.65, "gamma": 119.78}, "sites": [["Li", "1a", 0, 0, 0], ["Li", "1a", 0.0144, 0.9914, 0.4994], ["Li", "1a", 0.6736, 0.6862, 0.7478], ["Li", "1a", 0.6961, 0.66, 0.2489], ["Mn", "1a", 0.3443, 0.6652, 0.0327], ["Mn", "1a", 0.3473, 0.0139, 0.7825], ["Mn", "1a", 0.6824, 0.3347, 0.5308], ["Fe", "1a", 0.0333, 0.3321, 0.2829], ["B", "1a", 0.0089, 0.339, 0.7899], ["B", "1a", 0.3494, 0.6724, 0.5387], ["B", "1a", 0.3502, 0.9983, 0.2895], ["B", "1a", 0.6831, 0.333, 0.0422], ["O", "1a", 0.0732, 0.9739, 0.3042], ["O", "1a", 0.1072, 0.4059, 0.4971], ["O", "1a", 0.2831, 0.5892, 0.8193], ["O", "1a", 0.3126, 0.9148, 0.5688], ["O", "1a", 0.3711, 0.7526, 0.2514], ["O", "1a", 0.4167, 0.0912, -0.0006], ["O", "1a", 0.6052, 0.2683, 0.3166], ["O", "1a", 0.6261, 0.6998, 0.554], ["O", "1a", 0.71, 0.6092, 0.0568], ["O", "1a", 0.7719, 0.3727, 0.7483], ["O", "1a", 0.9269, 0.2979, 0.0721], ["O", "1a", 0.9757, 0.0615, 0.8055]], "relaxed_in": "r²SCAN+U (U = 1.7 eV on Mn and 2.5 eV on Fe)", "starting_structure": "a calculated one from the Materials Project"}, "ground_state": {"method": "r²SCAN+U", "program": "dft", "energy_above_hull_meV_per_atom": 3}, "notes_on_the_results": {"notes": ["By their coarse meshes of k-points, the list's energies can be several meV off.", "The lowest calculated mixture of competing phases rests on the fitted energy of Fe, with which that metal's compounds are usually off by 0.1 eV for each of its atoms, and seldom by over 0.3. Alloys and other metal-rich compounds of Fe are left out in r²SCAN+U, and one of them might lower the mixture.", "Spins are parallel out to 3.10 Å, and opposed in all of the Mn2–Mn3 pairs at 3.13 Å and in none of the Fe–Mn3 pairs at 3.15 Å.", "This is the lowest state found from 34 collinear starts. The list's distances and energies, per Mn or Fe atom, are from rougher runs with fewer k-points, on the structure relaxed from parallel spins. With the two compared states relaxed and with the full k-points, this state lies 7.4 meV per Mn or Fe atom below parallel spins. The list leaves out further states, from −6.2 up.", "The electrons with a U may settle in several states, and this is the lowest that a search found in this cell."]}}